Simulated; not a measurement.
{"formula": "NaLuZn2F8", "space_group": "I422", "property": "electric field gradients and quadrupole couplings", "method": {"name": "r²SCAN", "program": "dft", "known_error": "In our tests on 74 crystals, 83 quadrupole couplings of various elements lay typically 10% from the measured ones, and within 25% four times in five, though small ones can be far off."}, "notes": ["The gradients are for atoms at rest. Vzz is the tensor's principal value of largest size. A coupling is the size of eQVzz/h, for the isotope's tabulated quadrupole moment Q (Stone, IAEA, INDC(NDS)-0833, 2021).", "Spin–orbit coupling is left out, which can move the gradients at and beside Lu. In our tests it moved some heavy elements' by next to nothing, and Bi's in Bi₂Se₃ by over half.", "The remaining notes are on the crystal's structure and ground state.", "The gap of a halide in r²SCAN is typically 25 to 35% too narrow, by our tests."], "values": {"sites": {"Na": {"Vzz_1e21_V_per_m2": 0.35, "asymmetry": 0.0, "Vzz_axis": "along c", "isotope": "23Na", "quadrupole_coupling_size_MHz": 0.883, "highest_NQR_line_MHz": 0.442}, "Lu": {"Vzz_1e21_V_per_m2": 3.51, "asymmetry": 0.0, "isotope": "175Lu", "quadrupole_coupling_size_MHz": 296, "highest_NQR_line_MHz": 63.4}, "Zn": {"Vzz_1e21_V_per_m2": 13.6, "asymmetry": 0.11, "isotope": "67Zn", "quadrupole_coupling_size_MHz": 40.1, "highest_NQR_line_MHz": 12.0}, "F": {"Vzz_1e21_V_per_m2": 5.63, "asymmetry": 0.36}}}, "structure": {"cell": {"a": 5.287, "c": 10.309}, "sites": [["Na", "2a", 0, 0, 0], ["Lu", "2b", 0, 0, 0.5], ["Zn", "4d", 0, 0.5, 0.25], ["F", "16k", 0.1828, 0.2952, 0.6227]], "relaxed_in": "r²SCAN", "starting_structure": "a calculated one, made by putting other elements into a structure from the Materials Project or the Crystallography Open Database and relaxing it with the learned potential PET-OMat"}, "ground_state": {"method": "r²SCAN", "program": "dft", "energy_above_hull_meV_per_atom": 48, "magnetic_order": "none"}, "run_times": {"this_property": ["r²SCAN single point with electric field gradients (12 atoms, 245 k-points): 16 s on 4 vCPUs (Intel Xeon)."]}}